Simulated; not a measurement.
{"formula": "Rb3MnNp2Te6", "space_group": "C2/m", "property": "plasma frequency and Fermi velocity", "method": {"name": "r²SCAN+rVV10", "program": "The DFT code and BoltzTraP2 26.3.1", "known_error": "In our tests on 28 metals, its plasma frequencies missed the measured ones by 13% in the median and were mostly too high, most of all in the magnets Fe and FeSn, at 1.7 and 2.6 times the measured."}, "notes": ["BoltzTraP2 interpolated the bands from 398 irreducible k-points. The sums over the Fermi surface are at 300 K, without spin–orbit coupling. The plasma frequency is Drude's, unscreened. All electrons are taken to have one mean free path λ, which isn't calculated. Correlations that make electrons heavier are left out.", "In reality an actinide's 5f bands are much changed by spin–orbit coupling and by correlation, which are left out, so these figures are only a rough guide wherever those bands reach the Fermi level.", "These are the figures of the magnetic order that is given, and can change much with that order.", "The remaining notes are on the crystal's structure and ground state.", "A partly filled 5f shell has several states in r²SCAN, and a calculation can end in one that is up to 0.1 eV per atom above the lowest, with another gap and another ranking of the magnetic orders. In our tests, r²SCAN's volumes for metals with moments on uranium, plutonium or americium ran from 6% too small to 15% too large.", "The ground state's moments on neptunium are the spins alone, without the orbital moments that spin–orbit coupling brings. The real moments on neptunium, and their order, may be quite different, and in many such metals they vanish.", "r²SCAN+rVV10 can give a metal moments that are too large, or that the real one lacks, and can choose the wrong order."], "caution": "Some of these results are doubtful; see the notes after them.", "structure": {"cell": {"a": 7.767, "b": 13.463, "c": 8.796, "beta": 107.2}, "sites": [["Rb", "2a", 0, 0, 0], ["Rb", "4g", 0, 0.3296, 0], ["Mn", "2d", 0, 0.5, 0.5], ["Np", "4h", 0, 0.1661, 0.5], ["Te", "4i", 0.2453, 0, 0.6992], ["Te", "8j", 0.2257, 0.3397, 0.6967]], "relaxed_in": "r²SCAN+rVV10", "starting_structure": "a calculated one from the Alexandria database"}, "values": {"plasma_frequency_eV": 0.95, "rms_fermi_velocity_1e5_m_per_s": 2.44, "resistivity_times_mean_free_path_1e-16_ohm_m2": 149, "lowest_plasma_frequency_eV": 0.1, "highest_plasma_frequency_eV": 1.17, "resistivity_times_mean_free_path_along_best_axis_1e-16_ohm_m2": 98.1, "resistivity_times_mean_free_path_along_worst_axis_1e-16_ohm_m2": null, "spin_polarisation_of_current_percent": 100}, "ground_state": {"method": "r²SCAN+rVV10", "program": "dft", "energy_above_hull_meV_per_atom": 59, "magnetic_order": "ferromagnetic", "kind_of_order_is_decided_in_this_method": false}, "notes_on_the_results": {"notes": ["The plasma frequency is 1.17 eV along b, 1.15 along a and 0.10 normal to the ab plane, with a root mean square of 0.95.", "The resistivity times λ is 98.1 × 10⁻¹⁶ Ω m² along b, 101 along a and 8600 normal to the ab plane, with a harmonic mean of 149. A product of over 999 isn't given as a value, since it is only rough, and the k-mesh's noise can make it far too low.", "The mean plasma frequency is 0.95 eV for the majority spin and 0.00 eV for the minority spin, which add in squares. In these sums the two spins have 0.21 and 0.00 states per eV and atom. With one relaxation time, the current's spin polarisation is 100%, in favour of the majority spin.", "A plasma frequency under 0.2 eV may be mostly the k-mesh's noise.", "The remaining notes are on the crystal's structure and ground state.", "The magnetic order is undecided, since the lowest states are too close to rank with confidence.", "The ground state's Fermi level lies about 0.5 eV below a gap of about 0.8 eV, with 1 hole between them for every 12 atoms. DFT can miss strong correlation in the 5f bands of neptunium, so the real states at the Fermi level may be quite different."]}, "run_times": {"this_property": ["r²SCAN+rVV10 single point with band energies, 5 runs (12 atoms, 240 k-points, spin-polarised): from 1.7 min (bands at 398 k-points) to 5.6 min (bands at 320 k-points) on 16 vCPUs, summing to 16 min.", "BoltzTraP2, band interpolation and Boltzmann transport, 3 runs (12 atoms, 5 bands): from 3 s (55 irreducible k-points) to 4 s (398 irreducible k-points) on 4 vCPUs (AMD EPYC), summing to 11 s.", "Together these used 4.2 vCPU-hours."]}}